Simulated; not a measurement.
{"formula": "Ni5Ir3", "space_group": "Cmmm", "property": "relaxed structure and formation energy", "method": {"name": "r²SCAN", "program": "our DFT code", "known_error": "On magnetic metals in our tests, it missed measured formation enthalpies by 0.08 eV per atom and volumes by 2% on average. Its competing phases and elements may have used one too. Put on one zero, their energies agreed within 0.13 meV per atom in nine of ten, but about one magnetic run in fifty ended in another state."}, "notes": ["A learned potential took the relaxation's first steps, and DFT finished it. No distortion of lower symmetry was looked for, except any that an order of spins or orbitals brings, so the crystal may be unstable against one.", "The values with spin–orbit coupling rest on a further run, with no atom moved and the spins started along c. All the others leave it out. In our tests on six compounds, our DFT code and VASP differed by 0.01 eV per atom on average in the coupling's effect on the formation energy.", "The hull is built from a list of measured and predicted phases of these elements, in the same method. Most of those were relaxed by a learned potential and then loosely by DFT, which in a few left the potential's cell as it was.", "In our tests the cohesive energies of 22 transition metals missed by 0.4 eV per atom on average, and a compound carries its elements' errors in proportion.", "The states at the Fermi level are averaged over about 0.1 eV.", "A label such as Ni1 counts that element's sites, in the structure's order.", "The formation energy is relative to ferromagnetic fcc Ni and fcc Ir.", "Our list of phases has no other structure of this formula, so none was compared.", "r²SCAN can give a metal moments that are too large, or that the real one lacks, and can choose the wrong order."], "values": {"formation_energy_eV_per_atom": 0.052, "energy_above_hull_meV_per_atom": 67, "cohesive_energy_eV_per_atom": 5.53, "band_gap_eV": 0.0, "states_at_fermi_level_per_eV_per_atom": 1.3, "unenhanced_sommerfeld_coefficient_mJ_per_K2_per_mol_of_atoms": 3.06, "density_g_per_cm3": 15.05, "volume_Å3_per_atom": 12.0, "magnetic_order": "ferromagnetic", "kind_of_order_is_decided_in_this_method": true, "net_moment_μB_per_formula_unit": 2.68, "formation_energy_with_spin_orbit_eV_per_atom": 0.037, "band_gap_with_spin_orbit_eV": 0.0, "states_at_fermi_level_with_spin_orbit_per_eV_per_atom": 1.24, "dimensions_of_bonding": 3, "is_polar": false, "nearest_neighbours_Å": {"Ni–Ir": 2.52, "Ni–Ni": 2.54}, "neighbours": {"Ni1": "8 Ni (4 at 2.54 and 4 at 2.56 Å) and 4 Ir at 2.58 Å [cuboctahedron]", "Ni2": "6 Ir at 2.56 Å and 6 Ni (2 at 2.56 and 4 at 2.60 Å) [cuboctahedron]", "Ni3": "6 Ir (2 at 2.52, 2 at 2.58 and 2 at 2.59 Å) and 6 Ni (2 at 2.54 and 4 at 2.60 Å) [cuboctahedron]", "Ir1": "8 Ni (4 at 2.56 and 4 at 2.58 Å) and 4 Ir at 2.61 Å [cuboctahedron]", "Ir2": "10 Ni at 2.52 to 2.59 Å and 2 Ir at 2.61 Å [cuboctahedron]"}, "lowest_mixture_of_other_formulas": [{"formula": "NiIr", "space_group": "I4_1/amd", "share_of_atoms": 0.75, "formation_energy_eV_per_atom": -0.021, "structure_is_from": "Alexandria"}, {"formula": "Ni", "share_of_atoms": 0.25}], "energy_above_that_mixture_meV_per_atom": 67}, "structure": {"cell": {"a": 7.12, "b": 7.333, "c": 3.677}, "sites": [["Ni", "2a", 0, 0, 0], ["Ni", "4e", 0.25, 0.25, 0], ["Ni", "4h", 0.2461, 0, 0.5], ["Ir", "2b", 0.5, 0, 0], ["Ir", "4j", 0, 0.2466, 0.5]], "relaxed_in": "r²SCAN", "before_relaxation": {"source": "a calculated one from the Alexandria database", "space_group": "Cmmm", "cell": {"a": 7.226, "b": 7.426, "c": 3.676}, "sites": [["Ni", "2a", 0, 0, 0], ["Ni", "4e", 0.25, 0.25, 0], ["Ni", "4h", 0.2456, 0, 0.5], ["Ir", "2b", 0.5, 0, 0], ["Ir", "4j", 0, 0.2474, 0.5]]}}, "run_times": {"relaxation_and_ground_state": ["The learned potential PET-OMat, first guess at the structure, which DFT may not use (8 atoms): 7 s on 4 vCPUs (Intel Xeon).", "Our DFT code, r²SCAN single point, 10 runs (8 atoms): from 8 s (90 k-points, spin-polarised) to 41 s (900 k-points, spin-polarised) on 4 vCPUs, summing to 3.7 min.", "Our DFT code, r²SCAN single point, 8 runs (spin-polarised): from 12 s (8 atoms, 448 k-points, light settings) to 84 s (16 atoms, 450 k-points) on 16 vCPUs (AMD EPYC), summing to 3.9 min.", "Our DFT code, r²SCAN relaxation (8 atoms, 384 k-points, spin-polarised, 5 steps): 42 s on 4 vCPUs (Intel Xeon Platinum 8488C).", "Our DFT code, r²SCAN relaxation (8 atoms, 900 k-points, spin-polarised, 4 steps): 13 s on 16 vCPUs (AMD EPYC).", "Our DFT code, r²SCAN single point, 7 runs (16 atoms, spin-polarised, light settings): from 66 s (224 k-points) to 12 min (256 k-points) on 16 vCPUs (AMD EPYC), summing to 32 min.", "Our DFT code, r²SCAN single point (16 atoms, 256 k-points, spin-polarised, light settings): 6.3 min on 32 vCPUs (AMD EPYC).", "Our DFT code, r²SCAN relaxation (16 atoms, 450 k-points, spin-polarised, 4 steps): 2.0 min on 16 vCPUs (AMD EPYC).", "Our DFT code, r²SCAN single point with band energies (8 atoms, 900 k-points, bands at 358 k-points, spin-polarised): 1.9 min on 4 vCPUs (Intel Xeon Platinum 8259CL).", "Our DFT code, r²SCAN single point with density of states (8 atoms, 216 k-points, 1,728-point k-mesh for the density of states, spin-polarised): 33 s on 4 vCPUs (Intel Xeon 6975P-C).", "Our DFT code, r²SCAN+SOC single point with density of states (8 atoms, 216 k-points, 1,728-point k-mesh for the density of states): 2.1 min on 16 vCPUs (AMD EPYC).", "Together these used 15 vCPU-hours."]}}